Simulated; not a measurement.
{"subject": "Diffusion of Se along the coincidence interface of Rh(111) with Ti-terminated TiN(111)", "series": ["Solutes and the host's own atoms diffusing along the coincidence interface of Rh(111) with Ti-terminated TiN(111), in which the moving element changes", "Diffusion of Se along interfaces of Rh (fcc), in which the liner or cap changes"], "method": "Plane-wave PAW r²SCAN, at a cutoff of 510 eV, with no spin–orbit coupling, zero-point energy, tunnelling or entropy. The periodic cell has 187 sites and one defect, 10.7 Å from its images. Its size is fixed, as are the atoms at its second interface, 13.2 Å away through the Rh and 9.4 Å on the other side. The perfect crystal's cell has 108 sites, and meshes that are about as dense. A learned potential proposed the defect's forms and the hops between them, some of several atoms at once, from 4.5 Å into the Rh, where heights are negative, to 1.0 Å beyond the interface. The guest wasn't tried on the sites of the TiN or inside that, where it may lie lower. An optimiser of ours then relaxed on r²SCAN's forces the forms that might be lowest, and the forms and saddles of the lowest routes, aiming at 0.03 eV/Å, on 4 k-points and with a Gaussian smearing of 0.25 eV. Those runs had no spin. Hops in which atoms pass from site to site in a ring round the cell were left out. Each relaxed hop was traced from end to end, in steps that move no atom by more than about 1 Å, so a short one may have no points but its ends and its top. No frequencies were calculated. Each energy is a single point on 25 k-points, with a search for lower electronic states, extrapolated from a smearing of 0.15 eV. There the program solves a few k-points and interpolates to the rest, and the search's trials take a coarser mesh. The other methods are such single points on r²SCAN's deciding structures, on 25 k-points, scaled to their own volume of Rh: PBEsol (480 eV, lengths × 0.9943) and RPBE (480 eV, lengths × 1.0142). Lengths, charges and moments are r²SCAN's. A route is a chain of hops that carries Se on without end, at least partly along the named direction, and its migration barrier is its highest point over that defect's lowest form. A guest and its vacancy or extra atom travel together, within about half the cell's width, so routes on which they part are left out. Each activation energy counts from the lowest state in its own cell, so where the interface binds the mover it can have a higher one than the crystal and still carry more. An activation energy adds the cost of forming that defect from the lowest state of Se in the same cell, with the host's atoms taken from or given to the perfect crystal.", "known_errors": "In random cases without a gap, a second search, twice as hard and on another potential, changed the easiest direction's value by 0.03 eV on average (2% of the mean value), and by over 0.1 eV in 4 of 32, and the other direction's by 0.02 eV on average (1% of the mean value), and by over 0.1 eV in 3 of 32. In tests, mostly of metals' grain boundaries, a new search in a cell of about twice the area changed the easiest direction's value by 0.15 eV on average (8% of the mean value), and by over 0.1 eV in 7 of 12, and the other direction's by 0.13 eV on average (6% of the mean value), and by over 0.1 eV in 3 of 11. One ordered boundary or interface at 0 K isn't a real one, which is more disordered and has many routes.", "lab_check": "This sort missed its lab check, of activation energies along wires' interfaces. Differences between liners or caps were off by 0.39 eV, or 128% of their measured size. Real liners and caps are often amorphous, and ours are crystals.", "clean_interface": {"method": "r²SCAN", "surface_cells_of_wire_and_partner": [16, 13], "angle_between_their_shortest_lattice_vectors_deg": 13.9, "wire_strain_percent": 0, "partner_principal_strains_percent": [-0.4, -0.4], "wire_thickness_A": 13.2, "partner_thickness_A": 9.4, "wire_atoms_in_a_full_layer": 16, "wire_atoms_added_at_the_interface": 0, "wires_outer_layers": [{"atoms": 16, "spacing_from_the_partners_first_layer_A": 2.15}], "pairs_across_the_interface": {"Rh-N": {"shortest_A": 3.32}, "Rh-Ti": {"shortest_A": 2.34, "within_3.62_A": {"pairs_per_nm2": 54.0, "mean_A": 2.91}}}, "work_of_separation_J_m2": 5.56, "work_of_parting_one_layer_within_the_wire_J_m2": 3.4, "found_by": "learned potentials' searches over translations and the number of the wire's atoms, with the lowest forms relaxed in r²SCAN. The orientation and termination were chosen, and the interface was kept sharp."}, "doubts": ["Some of these results are doubtful; see the notes after them."], "in_the_perfect_crystal": [{"defect": "Se on a site", "searched": {"PET-MAD": {"starts": 5, "forms": 1}, "r²SCAN": {"forms": 1}}, "forms": [{"form": "A", "Se": {"neighbours_A": {"Rh": [2.7, 2.7, 2.7, 2.71, 2.71, 2.71, 2.72, 2.72, 2.72, 2.72, 2.73, 2.73]}, "next_atom_beyond_those_A": 3.78, "Voronoi_volume_A3": 14.1, "from_the_nearest_Rh_site_A": 0.02, "Bader_charge_e": -0.11}, "over_the_lowest_form_eV": {"r²SCAN": 0.0}}], "lowest_form_over_the_lowest_state_of_Se_here_eV": {"r²SCAN": 0.0, "PBEsol": 0.0, "RPBE": 0.0}}, {"defect": "Se in place of Rh, with one Rh vacancy", "searched": {"PET-MAD": {"starts": 20, "forms": 4, "paths": 8}, "r²SCAN": {"forms": 1, "paths": 2}}, "forms": [{"form": "A", "Se": {"neighbours_A": {"Rh": [2.5, 2.5, 2.5, 2.5, 2.75, 2.76, 2.94, 2.95, 2.95, 2.95, 3.15]}, "next_atom_beyond_those_A": 3.48, "Voronoi_volume_A3": 15.9, "from_the_nearest_Rh_site_A": 0.45, "Bader_charge_e": -0.1}, "emptiest_Rh_site_before_it_was_emptied": {"neighbours_A": {"Rh": [2.69, 2.69, 2.69, 2.69, 2.69, 2.69, 2.69, 2.69, 2.69, 2.69, 2.69, 2.69]}, "next_atom_beyond_those_A": 3.8, "Voronoi_volume_A3": 13.7}, "nearest_atom_to_that_site_now_A": 2.24, "Se_to_that_A": 2.24, "over_the_lowest_form_eV": {"r²SCAN": 0.0}}], "lowest_form_over_the_lowest_state_of_Se_here_eV": {"r²SCAN": 1.18, "PBEsol": 1.47, "RPBE": 1.15}, "main_hops": [{"hop": 1, "between_forms": ["A", "A"], "atoms_that_move_A": [["Se", 1.79]], "Se_at_the_top": {"neighbours_A": {"Rh": [2.37, 2.37, 2.37, 2.37]}, "next_atom_beyond_those_A": 3.01, "Voronoi_volume_A3": 17.0, "Bader_charge_e": -0.03}, "top_over_its_two_ends_eV": {"r²SCAN": [0.27, 0.27]}, "top_over_the_lowest_form_eV": {"r²SCAN": 0.27}}, {"hop": 2, "between_forms": ["A", "A"], "atoms_that_move_A": [["Rh", 2.66]], "Rh_at_the_top": {"neighbours_A": {"Se": [2.34], "Rh": [2.49, 2.49, 2.66, 2.73, 2.74]}, "next_atom_beyond_those_A": 3.24, "Voronoi_volume_A3": 17.4, "Bader_charge_e": 0.07}, "top_over_its_two_ends_eV": {"r²SCAN": [1.44, 1.44]}, "top_over_the_lowest_form_eV": {"r²SCAN": 1.44}}], "lowest_route_in_any_direction": {"hops_in_a_repeat": 4, "repeat_A": 2.69, "highest_hop": 2, "migration_barrier_eV": {"r²SCAN": 1.44, "PBEsol": 1.56, "RPBE": 1.34}}}, {"defect": "Se as an interstitial, or on a site beside an interstitial Rh atom", "not_calculated": "The learned potential put this defect's forms, and any routes that it found, over 1 eV above another's."}], "at_the_interface": [{"defect": "Se on a site", "searched": {"PET-MAD": {"starts": 28, "forms": 12}, "r²SCAN": {"forms": 2}}, "forms": [{"form": "A", "Se": {"height_A": -1.47, "neighbours_A": {"Rh": [2.45, 2.5, 2.52, 2.68, 2.7, 2.72, 2.72, 2.75, 2.8], "Ti": [2.49]}, "next_atom_beyond_those_A": 3.6, "Voronoi_volume_A3": 13.8, "from_the_nearest_Rh_site_A": 0.3, "Bader_charge_e": -0.37}, "over_the_lowest_form_eV": {"r²SCAN": 0.0}}], "lowest_form_over_the_lowest_state_of_Se_here_eV": {"r²SCAN": 0.0, "PBEsol": 0.0, "RPBE": 0.0}}, {"defect": "Se in place of Rh, with one Rh vacancy", "searched": {"PET-MAD": {"starts": 292, "forms": 271, "paths": 575}, "r²SCAN": {"forms": 16, "paths": 12, "further_tops_looked_at": 11}}, "forms": [{"form": "A", "Se": {"height_A": -1.59, "neighbours_A": {"Rh": [2.45, 2.45, 2.46, 2.49, 2.77, 2.83, 2.93, 2.94], "Ti": [2.53]}, "next_atom_beyond_those_A": 3.51, "Voronoi_volume_A3": 15.4, "from_the_nearest_Rh_site_A": 0.46, "Bader_charge_e": -0.35}, "emptiest_Rh_site_before_it_was_emptied": {"height_A": -3.38, "neighbours_A": {"Rh": [2.65, 2.65, 2.65, 2.68, 2.68, 2.68, 2.69, 2.69, 2.69, 2.71, 2.71, 2.71]}, "next_atom_beyond_those_A": 3.77, "Voronoi_volume_A3": 13.7}, "nearest_atom_to_that_site_now_A": 2.26, "Se_to_that_A": 2.26, "over_the_lowest_form_eV": {"r²SCAN": 0.0}}, {"form": "B", "Se": {"height_A": -1.64, "neighbours_A": {"Rh": [2.44, 2.45, 2.48, 2.49, 2.77, 2.77, 3.01, 3.06], "Ti": [2.52]}, "next_atom_beyond_those_A": 3.39, "Voronoi_volume_A3": 15.6, "from_the_nearest_Rh_site_A": 0.69, "Bader_charge_e": -0.35}, "emptiest_Rh_site_before_it_was_emptied": {"height_A": -3.34, "neighbours_A": {"Rh": [2.66, 2.67, 2.67, 2.68, 2.69, 2.69, 2.69, 2.7, 2.71, 2.72, 2.73, 2.74]}, "next_atom_beyond_those_A": 3.73, "Voronoi_volume_A3": 13.9}, "nearest_atom_to_that_site_now_A": 2.03, "Se_to_that_A": 2.03, "over_the_lowest_form_eV": {"r²SCAN": 0.04}}, {"form": "C", "Se": {"height_A": -1.59, "neighbours_A": {"Rh": [2.44, 2.49, 2.49, 2.53, 2.72, 2.81, 2.96, 3.03], "Ti": [2.55]}, "next_atom_beyond_those_A": 3.44, "Voronoi_volume_A3": 15.8, "from_the_nearest_Rh_site_A": 0.47, "Bader_charge_e": -0.36}, "emptiest_Rh_site_before_it_was_emptied": {"height_A": -3.35, "neighbours_A": {"Rh": [2.65, 2.65, 2.66, 2.68, 2.68, 2.68, 2.69, 2.7, 2.71, 2.71, 2.76, 2.79]}, "next_atom_beyond_those_A": 3.76, "Voronoi_volume_A3": 13.9}, "nearest_atom_to_that_site_now_A": 2.2, "Se_to_that_A": 2.2, "over_the_lowest_form_eV": {"r²SCAN": 0.08}}, {"form": "D", "Se": {"height_A": -0.87, "neighbours_A": {"Rh": [2.39, 2.5, 2.6], "Ti": [2.5, 2.67, 2.69]}, "next_atom_beyond_those_A": 3.12, "Voronoi_volume_A3": 17.4, "from_the_nearest_Rh_site_A": 1.17, "Bader_charge_e": -0.72}, "emptiest_Rh_site_before_it_was_emptied": {"height_A": -1.03, "neighbours_A": {"Rh": [2.66, 2.66, 2.66, 2.74, 2.74, 2.74, 2.77, 2.77, 2.77], "Ti": [2.7, 2.7, 2.7]}, "next_atom_beyond_those_A": 3.32, "Voronoi_volume_A3": 14.1}, "nearest_atom_to_that_site_now_A": 1.55, "Se_to_that_A": 1.55, "over_the_lowest_form_eV": {"r²SCAN": 0.98}}, {"form": "E", "Se": {"height_A": -1.16, "neighbours_A": {"Rh": [2.57, 2.6, 2.6, 2.68, 2.69, 2.73, 2.8, 2.9, 2.92], "Ti": [2.76, 2.86, 2.88]}, "next_atom_beyond_those_A": 3.41, "Voronoi_volume_A3": 14.5, "from_the_nearest_Rh_site_A": 0.17, "Bader_charge_e": -0.51}, "emptiest_Rh_site_before_it_was_emptied": {"height_A": -1.18, "neighbours_A": {"Ti": [2.34], "Rh": [2.65, 2.65, 2.65, 2.66, 2.68, 2.69, 2.7, 2.71, 2.73]}, "next_atom_beyond_those_A": 3.4, "Voronoi_volume_A3": 14.0}, "nearest_atom_to_that_site_now_A": 2.13, "Se_to_that_A": 4.75, "over_the_lowest_form_eV": {"r²SCAN": 1.0}}], "lowest_form_over_the_lowest_state_of_Se_here_eV": {"r²SCAN": 0.8, "PBEsol": 1.07, "RPBE": 0.8}, "main_hops": [{"hop": 1, "between_forms": ["one that isn't listed", "D"], "atoms_that_move_A": [["Rh", 2.92], ["Se", 1.51]], "Se_at_the_top": {"height_A": -1.18, "neighbours_A": {"Rh": [2.39, 2.4, 2.46, 2.51, 2.52, 2.55], "Ti": [2.68, 2.8]}, "next_atom_beyond_those_A": 3.04, "Voronoi_volume_A3": 13.4, "Bader_charge_e": -0.41}, "top_over_the_lowest_form_eV": {"r²SCAN": 1.85}}, {"hop": 2, "between_forms": ["D", "E"], "atoms_that_move_A": [["Rh", 2.79], ["Se", 1.58]], "Se_at_the_top": {"height_A": -0.95, "neighbours_A": {"Rh": [2.39, 2.4, 2.46, 2.68], "Ti": [2.57, 2.6]}, "next_atom_beyond_those_A": 3.0, "Voronoi_volume_A3": 15.7, "Bader_charge_e": -0.53}, "top_over_its_two_ends_eV": {"r²SCAN": [0.89, 0.88]}, "top_over_the_lowest_form_eV": {"r²SCAN": 1.87}}, {"hop": 3, "between_forms": ["one that isn't listed", "one that isn't listed"], "atoms_that_move_A": [["Rh", 2.6]], "Rh_at_the_top": {"height_A": -0.96, "neighbours_A": {"Ti": [2.46, 2.68, 2.87], "Rh": [2.51, 2.63, 2.96, 3.01], "Se": [2.55]}, "next_atom_beyond_those_A": 3.19, "Voronoi_volume_A3": 17.0, "Bader_charge_e": -0.63}, "top_over_the_lowest_form_eV": {"r²SCAN": 1.88}}], "lowest_route_along_[-101]": {"hops_in_a_repeat": 19, "repeat_A": {"[-101]": 5.37, "[1-21]": 9.31}, "highest_hop": 3, "migration_barrier_eV": {"r²SCAN": 1.88, "PBEsol": 2.0, "RPBE": 1.74}}, "lowest_route_along_[1-21]": {"hops_in_a_repeat": 19, "repeat_A": {"[-101]": 5.37, "[1-21]": 9.31}, "highest_hop": 3, "migration_barrier_eV": {"r²SCAN": 1.88, "PBEsol": 2.0, "RPBE": 1.74}}}, {"defect": "Se as an interstitial, or on a site beside an interstitial Rh atom", "not_calculated": "The learned potential put this defect's forms, and any routes that it found, over 1 eV above another's."}], "result": {"in the perfect crystal": {"carried_in_r²SCAN_by": "Se in place of Rh, with one Rh vacancy", "activation_energy_eV": {"r²SCAN": 2.62, "PBEsol": 3.03, "RPBE": 2.49}}, "along [-101]": {"carried_in_r²SCAN_by": "Se in place of Rh, with one Rh vacancy", "activation_energy_eV": {"r²SCAN": 2.68, "PBEsol": 3.06, "RPBE": 2.55}}, "along [1-21]": {"carried_in_r²SCAN_by": "Se in place of Rh, with one Rh vacancy", "activation_energy_eV": {"r²SCAN": 2.68, "PBEsol": 3.06, "RPBE": 2.55}}, "segregation_energy_eV_negative_if_bound": {"r²SCAN": -0.43, "PBEsol": -0.47, "RPBE": -0.38}, "easiest_top_over_the_lowest_state_in_the_perfect_crystal_eV": {"r²SCAN": 2.25, "PBEsol": 2.59, "RPBE": 2.17}, "easiest_direction_less_the_perfect_crystal_eV": {"r²SCAN": 0.06, "PBEsol": 0.03, "RPBE": 0.06}, "agreement": "In r²SCAN and RPBE the activation energy is higher along the interface. In PBEsol the difference is within 0.05 eV of zero. They span 0.03 eV, or 50% of the largest.", "with_the_segregation_energy_counted": {"about": "That difference plus the segregation energy is the change in the activation energy of the flux of Se, while it's dilute and in equilibrium with the perfect crystal. A strongly bound one soon fills its sites, and then gains less.", "easiest_direction_less_the_perfect_crystal_eV": {"r²SCAN": -0.37, "PBEsol": -0.44, "RPBE": -0.32}, "agreement": "The methods agree on the sign. In r²SCAN, PBEsol and RPBE that flux has a lower activation energy along the interface. They span 0.12 eV, or 27% of the largest."}, "log10_rates": {"about": "The common logarithm of (kT/h) exp(−E/kT), per second, with that activation energy as E. The prefactor is assumed, and entropies and correlation are left out, so it may be off by a few powers of ten.", "at_100_C": {"easiest direction": {"r²SCAN": -23.3, "PBEsol": -28.4, "RPBE": -21.5, "spread": 6.9}, "perfect crystal": {"r²SCAN": -22.5, "PBEsol": -28.0, "RPBE": -20.7, "spread": 7.3}}, "at_400_C": {"easiest direction": {"r²SCAN": -6.9, "PBEsol": -9.8, "RPBE": -5.9, "spread": 3.9}, "perfect crystal": {"r²SCAN": -6.5, "PBEsol": -9.5, "RPBE": -5.5, "spread": 4.0}}}}, "structures": {"of": "Se in place of Rh, with one Rh vacancy, at the interface, relaxed in r²SCAN", "cell_A": [[10.7495, 0.0, 0.0], [-5.3747, 9.3093, 0.0], [5.3747, -3.1031, 22.6404]], "interface_at_z_A": 11.32, "symbols": "N N N N N N N N N N N N N Ti Ti Ti Ti Ti Ti Ti Ti Ti Ti Ti Ti Ti Rh Rh Rh Rh Rh Rh Rh Rh Rh Rh Rh Rh Rh Rh Rh Rh Ti Ti Ti Ti Ti Ti Ti Ti Ti Ti Ti Ti Ti N N N N N N N N N N N N N Ti Ti Ti Ti Ti Ti Ti Ti Ti Ti Ti Ti Ti N N N N N N N N N N N N N Ti Ti Ti Ti Ti Ti Ti Ti Ti Ti Ti Ti Ti Rh Rh Rh Rh Rh Rh Rh Rh Rh Rh Rh Rh Rh Rh Rh Rh Rh Rh Rh Rh Rh Rh Rh Rh Rh Rh Rh Rh Rh Rh Rh Rh Rh Rh Rh Rh Rh Rh Rh Rh Rh Rh Rh Rh Rh Rh Rh Rh Rh Rh Rh Rh Rh Rh Rh Rh Rh Rh Rh Rh Rh Rh Rh Rh Rh Rh Rh Rh Rh Rh Rh Rh Rh Rh Rh Rh Rh Rh Se", "lowest_form_A": [[9.93, 3.37, 18.46], [12.0, 1.18, 18.49], [2.04, 4.05, 18.47], [14.06, -0.97, 18.46], [4.16, 1.89, 18.52], [4.92, 4.77, 18.52], [-0.01, 6.21, 18.44], [6.21, -0.24, 18.47], [7.03, 2.67, 18.52], [7.85, 5.52, 18.47], [8.24, -2.38, 18.46], [9.1, 0.5, 18.49], [11.13, -1.67, 18.49], [8.7, 2.19, 19.66], [10.74, 0.0, 19.64], [11.54, 2.84, 19.67], [12.8, -2.11, 19.67], [2.91, 0.68, 19.66], [3.64, 3.53, 19.66], [9.51, 5.06, 19.66], [4.99, -1.45, 19.66], [5.87, 1.4, 19.66], [6.59, 4.39, 19.66], [1.61, 5.72, 19.66], [7.88, -0.72, 19.67], [4.5, 6.45, 19.66], [-0.01, 6.21, 21.76], [3.95, -0.75, 21.79], [2.63, 1.65, 21.8], [1.39, 3.95, 21.79], [2.73, 6.26, 21.79], [6.63, -0.76, 21.79], [5.28, 1.58, 21.92], [4.09, 3.95, 21.92], [5.47, 6.21, 21.8], [9.43, -0.79, 21.76], [8.0, 1.46, 21.8], [6.73, 3.8, 21.92], [8.09, 6.13, 21.79], [12.08, -0.73, 21.76], [10.71, 1.54, 21.76], [9.42, 3.81, 21.79], [7.39, 7.14, 12.4], [9.44, 4.91, 12.37], [4.86, -1.41, 12.39], [0.84, 2.83, 12.41], [1.67, 5.74, 12.22], [7.79, -0.68, 12.39], [2.84, 0.72, 12.4], [3.74, 3.6, 12.41], [4.53, 6.48, 12.4], [10.72, -0.01, 12.42], [5.74, 1.45, 12.41], [6.59, 4.26, 12.41], [8.66, 2.1, 12.38], [-1.69, 6.64, 13.53], [0.4, 4.54, 13.49], [1.19, 7.39, 13.51], [2.49, 2.38, 13.59], [3.27, 5.26, 13.55], [9.46, -1.18, 13.56], [4.51, 0.24, 13.58], [5.35, 3.1, 13.62], [6.16, 5.95, 13.59], [12.38, -0.5, 13.57], [7.4, 0.97, 13.6], [8.24, 3.79, 13.6], [10.33, 1.67, 13.57], [7.82, 5.48, 14.78], [9.91, 3.33, 14.77], [-0.02, 6.19, 14.71], [11.98, 1.18, 14.8], [2.04, 4.07, 14.75], [2.85, 6.92, 14.74], [3.28, -0.97, 14.78], [4.12, 1.9, 14.79], [4.93, 4.77, 14.79], [11.13, -1.68, 14.79], [6.17, -0.24, 14.77], [7.01, 2.63, 14.79], [9.07, 0.48, 14.79], [9.5, 5.01, 16.01], [11.57, 2.87, 16.02], [1.63, 5.73, 16.0], [2.88, 0.7, 16.04], [3.7, 3.58, 16.04], [4.51, 6.45, 16.03], [4.94, -1.44, 16.01], [5.77, 1.43, 16.04], [6.59, 4.3, 16.04], [12.79, -2.16, 16.02], [7.83, -0.71, 16.02], [8.67, 2.16, 16.04], [10.73, 0.0, 16.03], [8.26, 3.83, 17.28], [10.34, 1.68, 17.27], [0.41, 4.54, 17.26], [12.39, -0.49, 17.27], [2.47, 2.38, 17.28], [3.28, 5.25, 17.28], [9.08, 6.68, 17.27], [4.54, 0.23, 17.29], [5.36, 3.11, 17.32], [6.18, 5.97, 17.28], [6.6, -1.9, 17.26], [7.44, 0.97, 17.29], [9.48, -1.19, 17.26], [-4.0, 8.57, 1.43], [-0.0, 1.56, 1.44], [-1.37, 3.89, 1.45], [-2.67, 6.26, 1.44], [-1.31, 8.59, 1.44], [2.69, 1.58, 1.41], [1.32, 3.88, 1.44], [0.01, 6.22, 1.49], [1.4, 8.53, 1.44], [5.41, 1.57, 1.41], [4.04, 3.88, 1.41], [2.72, 6.19, 1.45], [4.06, 8.53, 1.44], [8.08, 1.55, 1.41], [6.72, 3.91, 1.41], [5.4, 6.24, 1.41], [-2.65, 7.8, 3.63], [1.37, 0.81, 3.61], [0.01, 3.13, 3.63], [-1.32, 5.46, 3.63], [0.04, 7.78, 3.64], [4.07, 0.81, 3.62], [2.71, 3.13, 3.62], [1.37, 5.45, 3.64], [2.73, 7.77, 3.63], [6.75, 0.8, 3.62], [5.4, 3.13, 3.61], [4.07, 5.44, 3.62], [5.42, 7.78, 3.61], [9.43, 0.79, 3.62], [8.08, 3.12, 3.62], [6.75, 5.46, 3.62], [-1.29, 7.01, 5.84], [2.74, 0.03, 5.81], [1.38, 2.36, 5.81], [0.03, 4.71, 5.83], [1.37, 7.01, 5.83], [5.43, 0.02, 5.81], [4.07, 2.35, 5.81], [2.71, 4.68, 5.8], [4.08, 7.01, 5.8], [8.12, 0.03, 5.8], [6.76, 2.37, 5.81], [5.4, 4.68, 5.81], [6.76, 7.02, 5.81], [10.8, 0.04, 5.8], [9.45, 2.37, 5.8], [8.1, 4.7, 5.81], [4.13, -0.74, 7.98], [2.76, 1.57, 8.01], [1.37, 3.87, 7.98], [2.78, 6.24, 7.96], [6.82, -0.69, 7.96], [5.45, 1.6, 8.0], [4.07, 3.89, 8.01], [5.44, 6.23, 8.01], [9.48, -0.74, 7.99], [8.11, 1.62, 8.0], [6.75, 3.93, 8.0], [8.1, 6.26, 7.97], [12.17, -0.73, 8.01], [10.78, 1.58, 8.0], [9.42, 3.93, 7.97], [0.17, 7.82, 10.13], [4.16, 0.82, 10.28], [2.69, 3.11, 10.28], [4.1, 5.42, 10.26], [2.85, 7.77, 10.22], [6.86, 0.84, 10.29], [5.43, 3.14, 10.3], [6.8, 5.54, 10.28], [5.49, 7.81, 10.3], [9.48, 0.79, 10.3], [8.1, 3.25, 10.27], [-1.2, 5.57, 10.11], [-2.54, 7.87, 10.27], [1.38, 0.83, 10.3], [-0.05, 3.12, 10.26], [1.22, 5.59, 9.73]], "top_of_the_easiest_route_A": [[9.93, 3.37, 18.46], [12.0, 1.18, 18.49], [2.04, 4.05, 18.47], [14.06, -0.97, 18.46], [4.16, 1.89, 18.52], [4.92, 4.77, 18.52], [-0.01, 6.21, 18.44], [6.21, -0.24, 18.47], [7.03, 2.67, 18.52], [7.85, 5.52, 18.47], [8.24, -2.38, 18.46], [9.1, 0.5, 18.49], [11.13, -1.67, 18.49], [8.7, 2.19, 19.66], [10.74, 0.0, 19.64], [11.54, 2.84, 19.67], [12.8, -2.11, 19.67], [2.91, 0.68, 19.66], [3.64, 3.53, 19.66], [9.51, 5.06, 19.66], [4.99, -1.45, 19.66], [5.87, 1.4, 19.66], [6.59, 4.39, 19.66], [1.61, 5.72, 19.66], [7.88, -0.72, 19.67], [4.5, 6.45, 19.66], [-0.01, 6.21, 21.76], [3.95, -0.75, 21.79], [2.63, 1.65, 21.8], [1.39, 3.95, 21.79], [2.73, 6.26, 21.79], [6.63, -0.76, 21.79], [5.28, 1.58, 21.92], [4.09, 3.95, 21.92], [5.47, 6.21, 21.8], [9.43, -0.79, 21.76], [8.0, 1.46, 21.8], [6.73, 3.8, 21.92], [8.09, 6.13, 21.79], [12.08, -0.73, 21.76], [10.71, 1.54, 21.76], [9.42, 3.81, 21.79], [7.4, 7.15, 12.43], [9.46, 4.94, 12.4], [4.86, -1.41, 12.37], [0.8, 2.86, 12.4], [1.62, 5.81, 12.42], [7.78, -0.7, 12.3], [2.84, 0.69, 12.43], [3.74, 3.61, 12.4], [4.53, 6.45, 12.3], [10.71, -0.01, 12.42], [5.76, 1.44, 12.38], [6.61, 4.29, 12.42], [8.64, 2.11, 12.36], [-1.68, 6.66, 13.56], [0.4, 4.54, 13.55], [1.2, 7.44, 13.57], [2.48, 2.38, 13.55], [3.28, 5.27, 13.53], [9.47, -1.2, 13.54], [4.53, 0.25, 13.59], [5.35, 3.1, 13.57], [6.17, 5.96, 13.59], [12.37, -0.49, 13.59], [7.42, 0.96, 13.58], [8.24, 3.79, 13.6], [10.33, 1.68, 13.56], [7.83, 5.48, 14.8], [9.9, 3.34, 14.78], [-0.03, 6.21, 14.76], [11.98, 1.19, 14.79], [2.05, 4.06, 14.76], [2.89, 6.94, 14.76], [3.29, -0.96, 14.79], [4.12, 1.91, 14.78], [4.93, 4.78, 14.77], [11.14, -1.68, 14.79], [6.18, -0.23, 14.76], [7.0, 2.63, 14.78], [9.07, 0.48, 14.78], [9.5, 5.01, 16.02], [11.57, 2.87, 16.02], [1.64, 5.74, 16.01], [2.88, 0.71, 16.03], [3.7, 3.58, 16.03], [4.52, 6.45, 16.02], [4.95, -1.43, 16.02], [5.77, 1.44, 16.04], [6.59, 4.3, 16.04], [12.79, -2.15, 16.03], [7.84, -0.71, 16.02], [8.67, 2.15, 16.03], [10.73, 0.0, 16.02], [8.26, 3.83, 17.29], [10.34, 1.68, 17.26], [0.41, 4.54, 17.27], [12.39, -0.48, 17.26], [2.47, 2.38, 17.28], [3.28, 5.25, 17.28], [9.08, 6.68, 17.28], [4.55, 0.24, 17.28], [5.36, 3.11, 17.31], [6.17, 5.98, 17.28], [6.6, -1.9, 17.27], [7.44, 0.97, 17.28], [9.48, -1.18, 17.26], [-4.01, 8.56, 1.42], [-0.01, 1.55, 1.43], [-1.37, 3.88, 1.45], [-2.68, 6.26, 1.44], [-1.31, 8.58, 1.45], [2.68, 1.56, 1.41], [1.31, 3.86, 1.44], [0.01, 6.22, 1.48], [1.4, 8.52, 1.44], [5.41, 1.56, 1.41], [4.03, 3.87, 1.4], [2.72, 6.19, 1.45], [4.07, 8.53, 1.43], [8.08, 1.54, 1.41], [6.72, 3.9, 1.4], [5.4, 6.23, 1.41], [-2.66, 7.78, 3.63], [1.37, 0.78, 3.62], [0.0, 3.1, 3.61], [-1.34, 5.45, 3.64], [0.04, 7.78, 3.64], [4.07, 0.8, 3.61], [2.71, 3.11, 3.6], [1.36, 5.43, 3.62], [2.73, 7.76, 3.62], [6.75, 0.79, 3.62], [5.4, 3.12, 3.6], [4.06, 5.43, 3.61], [5.41, 7.76, 3.62], [9.43, 0.78, 3.62], [8.07, 3.12, 3.62], [6.74, 5.45, 3.61], [-1.3, 7.01, 5.81], [2.73, 0.01, 5.81], [1.36, 2.31, 5.78], [0.01, 4.66, 5.79], [1.4, 7.0, 5.8], [5.43, 0.03, 5.82], [4.07, 2.34, 5.78], [2.71, 4.65, 5.77], [4.08, 6.99, 5.83], [8.12, 0.02, 5.82], [6.75, 2.36, 5.81], [5.4, 4.68, 5.8], [6.75, 7.0, 5.84], [10.79, 0.0, 5.82], [9.43, 2.34, 5.82], [8.07, 4.69, 5.81], [0.09, 6.22, 7.96], [4.16, -0.74, 8.01], [2.74, 1.54, 7.94], [1.31, 3.85, 7.89], [2.71, 6.19, 7.97], [6.79, -0.73, 7.98], [5.45, 1.59, 7.99], [4.05, 3.88, 7.92], [5.4, 6.21, 8.1], [9.46, -0.81, 8.04], [8.08, 1.6, 8.04], [6.7, 3.93, 8.0], [8.13, 6.27, 7.99], [12.17, -0.74, 8.01], [10.74, 1.55, 8.02], [9.38, 3.94, 8.0], [1.51, 5.1, 10.21], [0.49, 7.6, 10.25], [4.25, 0.94, 10.32], [4.89, 4.36, 10.36], [3.18, 7.25, 10.35], [6.87, 0.75, 10.28], [7.0, 5.72, 10.33], [5.68, 7.9, 10.33], [9.44, 0.64, 10.3], [7.88, 3.24, 10.29], [-1.17, 5.58, 10.16], [-2.42, 7.99, 10.32], [1.4, 0.96, 10.35], [-0.31, 3.05, 10.31], [2.77, 2.98, 10.03]]}, "notes_on_the_results": {"doubts": ["For Se in place of Rh, with one Rh vacancy, at the interface: the host can rebuild around it into a structure that is 0.14 eV lower in r²SCAN, at the relaxations' settings. That was set aside, so its forms here are only metastable, and a route through rebuilt ones might have a lower top."]}, "run_times": ["search for forms and paths on the learned potential PET-MAD, 15 runs (107 to 187 atoms): 2 to 1,210 s each on 8 vCPUs (AMD EPYC, Intel Xeon).", "search for forms and paths on the learned potential PET-MAD, 2 runs (186 to 188 atoms): 4,046 to 10,960 s each on 16 vCPUs (AMD EPYC, Intel Xeon).", "force constants on the learned potential PET-MAD, from which DFT's optimiser starts, 11 runs (186 to 187 atoms): 65 to 372 s each on 8 vCPUs (AMD EPYC, Intel Xeon).", "r²SCAN relaxations of forms, paths and saddles in the DFT code, 13 runs (186 to 187 atoms): 30 to 158 s each on one H100.", "r²SCAN single point, with a search for lower electronic states, in the DFT code, 14 runs (107 to 187 atoms): 37 to 105 s each on one H100.", "PBEsol stresses of the perfect crystal, for its lattice, in the DFT code (1 atoms): 6 s on 16 vCPUs (AMD EPYC).", "PBEsol single point, with a search for lower electronic states, in the DFT code, 8 runs (107 to 187 atoms): 23 to 54 s each on one H100.", "RPBE stresses of the perfect crystal, for its lattice, in the DFT code (1 atoms): 5 s on 16 vCPUs (AMD EPYC).", "RPBE single point, with a search for lower electronic states, in the DFT code, 9 runs (107 to 187 atoms): 29 to 75 s each on one H100.", "r²SCAN single point, with a search for lower electronic states, in the DFT code (187 atoms): 116 s on one H200.", "PBEsol single point, with a search for lower electronic states, in the DFT code, 2 runs (108 to 187 atoms): 21 to 75 s each on one H200.", "r²SCAN relaxations of forms, paths and saddles in the DFT code, 4 runs (107 to 108 atoms): 370 to 987 s each on 8 vCPUs (AMD EPYC 9755).", "RPBE single point, with a search for lower electronic states, in the DFT code (108 atoms): 22 s on one H200."]}